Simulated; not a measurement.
{"formula": "BiHfTaO6", "space_group": "P-31c", "property": "band gap under pressure", "method": {"name": "r²SCAN, from cells of slightly less and more volume with the shape and atoms relaxed, at 0 K", "program": "dft", "known_error": "In our tests of r²SCAN on nine mostly stiff crystals without moments, the gap's dE/d ln V was on average 1.0 eV from the measured one and its dE/dP 7 meV per GPa, though a soft crystal's error per GPa can be many times that."}, "notes": ["The slopes leave out spin–orbit coupling, which can change them.", "The remaining notes are on the crystal's structure and ground state.", "With spin–orbit coupling a gap in r²SCAN is usually too narrow, so it needn't be nearer the real one than the gap without."], "caution": "Some of these results are doubtful; see the notes after them.", "structure": {"cell": {"a": 5.396, "c": 9.802}, "sites": [["Bi", "2b", 0, 0, 0], ["Hf", "2c", "1/3", "2/3", 0.25], ["Ta", "2d", "2/3", "1/3", 0.25], ["O", "12i", 0.0123, 0.3704, 0.6392]], "relaxed_in": "r²SCAN", "starting_structure": "a calculated one from the Alexandria database"}, "values": {"gap_slope_with_pressure_meV_per_GPa": -26.3, "gap_slope_with_log_volume_eV": 3.65, "least_direct_gap_slope_with_log_volume_eV": null, "hydrostatic_bulk_modulus_GPa": 139}, "ground_state": {"method": "r²SCAN", "program": "dft", "energy_above_hull_meV_per_atom": 70, "band_gap_eV": 2.82, "band_gap_with_spin_orbit_eV": 2.26, "magnetic_order": "none"}, "notes_on_the_results": {"notes": ["With 2% less and more volume (steps of 0.02 in ln V), and the shape and atoms relaxed, the pressure changes by +2.89 and −2.66 GPa, which is a bulk modulus of 139 GPa. Each 1% of volume changes a by 0.16% and c by 0.67%.", "The r²SCAN gap changes by −77 meV when squeezed and by +69 meV when stretched, so dE/d ln V is 3.65 eV and dE/dP is −26.3 meV per GPa.", "The least direct gap changes by −43 meV when squeezed and by +34 meV when stretched. Those make no single slope. The squeezed side alone gives a dE/d ln V of 2.13 eV and the stretched side 1.70, and neither counts as a result.", "The remaining notes are on the crystal's structure and ground state.", "Without spin–orbit coupling, a wide gap in r²SCAN of an oxide of Bi is typically within about 10% of the measured edge of absorption."]}, "run_times": {"this_property": ["r²SCAN relaxation in a fixed cell, 5 runs (18 atoms, 196 k-points): from 9 s (2 steps) to 14 s (4 steps) on 16 vCPUs (AMD EPYC), summing to 58 s.", "r²SCAN single point with band energies, 3 runs (18 atoms, 48 k-points, bands at 31 k-points): 14 to 15 s each on 4 vCPUs (AMD EPYC), summing to 43 s.", "Together these used 18 vCPU-minutes."]}}